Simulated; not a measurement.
{"formula": "MgPt5Sb", "space_group": "P4/mmm", "property": "orbital make-up of the electronic states", "method": {"name": "r²SCAN, with Löwdin's projections of the states", "program": "our DFT code", "known_error": "In our tests on 61 crystals, our DFT code and VASP agreed within 0.05 eV on a centre and 1 point on a share nine times in ten, but another choice of orbitals often changes a share by 10 to 60% of itself, and typically moves a centre by 0.1 eV, or by 0.3 for an early metal's d and 0.7 for a metal's p."}, "notes": ["Our DFT code projects the states on free atoms' orbitals, made orthogonal by Löwdin's method, and our own script averages over energy, so counts and shares are approximate.", "A shell's centre is the mean energy of the middle 80% of its filled states, over all its element's atoms, and its marks are the means around their 10% and 90% points. Its count includes its share of the bonds, so a formally empty shell has one too.", "Energies are from the Fermi level, and states are counted down to −12 eV, or −17 for Sb 5s and Sb 5p. A shell may have gaps between its marks, so its centre is a mean and needn't be a level. Weight in a distant band can pull a mark far out, and the centre too.", "Densities of states are of both spins, and are converged to about 5%, except beside narrow peaks and in dips. Those at the Fermi level are averaged over about 0.1 eV, so beside a steep edge they take in its tail.", "The rest of the states lies in shells that aren't named, such as most elements' outer s, or in no orbital, as between the atoms. Most metals' empty p shells aren't projected on, so their neighbours' counts and shares take in part of that weight.", "These states are calculated without spin–orbit coupling, which would split Pt 5d and Sb 5p."], "structure": {"cell": {"a": 3.955, "c": 7.584}, "sites": [["Mg", "1a", 0, 0, 0], ["Pt", "1c", 0.5, 0.5, 0], ["Pt", "4i", 0, 0.5, 0.2595], ["Sb", "1d", 0.5, 0.5, 0.5]], "relaxed_in": "r²SCAN", "starting_structure": "a calculated one from the Alexandria database"}, "values": {"filled_shells": {"Pt 5d": {"electrons_per_atom": 9.1, "centre_eV": -3.15, "lower_mark_eV": -5.4, "upper_mark_eV": -1.1}, "Sb 5s": {"electrons_per_atom": 1.6, "centre_eV": -10.42, "lower_mark_eV": -11.8, "upper_mark_eV": -3.5}, "Sb 5p": {"electrons_per_atom": 3.3, "centre_eV": -4.57, "lower_mark_eV": -7.1, "upper_mark_eV": -0.9}}, "states_at_the_fermi_level_per_eV_per_atom": 0.43, "mean_states_per_eV_per_atom_in_ranges_from_the_fermi_level": {"−1.5 to 0 eV": 0.87, "−0.3 to 0 eV": 0.51, "0 to 0.3 eV": 0.31, "0 to 1.5 eV": 0.29}, "shares_at_the_fermi_level_percent": {"Pt 5d": 74, "Sb 5p": 8, "Sb 5s": 1, "the rest": 16}, "states_at_the_fermi_level_per_eV_per_atom_of_its_element": {"Pt 5d": 0.45, "Sb 5s": 0.027, "Sb 5p": 0.25}}, "ground_state": {"method": "r²SCAN", "program": "our DFT code", "energy_above_hull_meV_per_atom": 0, "magnetic_order": "none"}, "notes_on_the_results": {"notes": ["Within 1.5 eV of the Fermi level the density of states, per eV and atom and averaged over about 0.1 eV, is highest (1.51) at the lower end of that range. Within 1.5 eV of the Fermi level it is lowest (0.17) at +0.60 eV."]}, "run_times": {"this_property": ["Our DFT code, r²SCAN single point with density of states (7 atoms, 405 k-points, 2,601-point k-mesh for the density of states): 43 s on 4 vCPUs (AMD EPYC)."]}}